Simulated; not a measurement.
{"step": "Al(C2H5)(acac)* → Al(acac)* + C2H5*", "abbreviations": {"acac": "acetylacetonate, C5H7O2"}, "face": "RuAl(100)", "about": "Part of a network of reactions for the thermal atomic layer deposition of RuAl on itself. The slab was cut from the crystal at rev-vdW-DF2's lattice (a = 2.993 Å), and is 8.8 Å thick, with its lowest 57% of atoms held and Al outermost. In rev-vdW-DF2 it had the lowest surface energy of 8 endings of 5 low-index faces that aren't polar, each in its smallest cell, at chemical potentials midway between those of the film's equilibria with its two neighbouring solids. In rev-vdW-DF2's tests of this slab with Cl, CO and an adatom, a finer k-mesh than the energies' moved an energy of adsorption by up to 0.02 eV (0.9%), a wider cell (where the site was the same) by 0.02 eV (0.9%), and more held layers by 0.02 eV (1.2%), where the percentages are of those energies' mean size.", "method": "Plane-wave PAW DFT in our DFT code. rev-vdW-DF2 made the structures and vibrations, from starts that learned potentials proposed, and r²SCAN+rVV10, optB88-vdW and RPBE are single points on those structures. optB88-vdW is close kin to rev-vdW-DF2, so their agreement shows little, and RPBE has no dispersion, so it binds large fragments too weakly. A star marks what is adsorbed. Each fragment is alone in its cell on a clean face, where a film that grows is crowded and rough. Energies are electronic, with no zero-point energy unless they say so. The slab is Al72Ru54, with its lowest 72 atoms held, in a cell of 1.61 nm² by 27.5 Å, with a dipole correction. Its k-mesh is 2×2 shifted for structures and 3×3 for energies, which are extrapolated from a Gaussian smearing of 0.2 eV. Each energy had a search for lower electronic states. rev-vdW-DF2's also tested for a magnet, and the other methods have spin only where it found one. Wavenumbers are with the slab held still, so by the reduced mass the stretch of a bond to one of its atoms is too low, by up to about half where that atom is much the lighter. Reactants and products are each at their lowest found, and apart, from runs that aren't among those timed here. Atoms count as bonded within 1.22 times the sum of their covalent radii plus 0.1 Å, and hollows of different stacking aren't told apart.", "search": "The learned potential PET-MAD began 18 scans and 40 guesses with the bonds half made, and refined the lowest, which it also tried at 24 other places. Another learned potential climbed from 32 copies of the lowest tops. DFT tried 1 of the lowest paths, and a lower one may exist. Moves between sites and conformers are taken to be faster than the step. One calculator jumped between all these structures, which is the likely cause of any warning on its trajectory's energy.", "known_errors": ["Against 15 barriers of small molecules on Ru, Rh, Ir and NiAl, derived from measurements (three are those of functionals that match molecular beams, one of them RPBE), the mean absolute error was 0.41 eV (46% of the mean size) in rev-vdW-DF2, 0.50 (55%) in r²SCAN+rVV10, 0.35 (39%) in optB88-vdW and 0.16 (18%) in RPBE. On average rev-vdW-DF2 put the 7 from the gas 0.56 eV (77%) too low, the 5 splittings on the surface 0.29 eV (31%) too low and the 3 recombinations 0.28 eV (22%) too high. In rev-vdW-DF2, 29 differences between them of over 0.2 eV (0.87 on average) were 58% off, and 86% had the right sign. So rev-vdW-DF2 missed our pass mark (0.2 eV and 25%, with differences under 50% off and 85% right in sign). RPBE met it. Trends between faces are barely tested. No measured case had a halogen, a precursor or a large ligand, or was on Mo or a silicide.", "In all 26 whole reactions that were checked against tabulated enthalpies (of metal halides, carbonyls and RuO₄), all four methods put the way from the gaseous precursor to the film too far uphill, by a mean 1.6 to 1.9 eV a molecule (47% to 57% of the mean size). Their spread doesn't show this error, and how it's shared among the steps is unknown.", "A random 162 steps were searched again on PET-MAD alone, about three times as hard and from another seed. In rev-vdW-DF2 its top was over 0.1 eV lower (about 14% of a typical barrier) in 24, and that much higher in 11. Only 10 of the lower ones were converged saddles that lead to the products, and those were at most 0.5 eV lower.", "As a test of the program alone, VASP made r²SCAN+rVV10 single points on the same structures for 1099 steps of smaller fragments without spin. Its barriers differed from our DFT code's by a mean 0.004 eV (0.6% of their mean size), and by at most 0.03."], "outcome": "The top is a saddle that was converged on DFT's forces, with a negative curvature along its mode. DFT relaxations from its two sides gave the structures before and after it. Those could stop at 0.05 eV/Å, so either may be a shelf and no true minimum.", "top_above_the_reactants_eV": {"r²SCAN+rVV10": 1.84, "optB88-vdW": 1.51, "RPBE": 1.75}, "reaction_energy_eV": {"rev-vdW-DF2": 0.7, "r²SCAN+rVV10": 1.14, "optB88-vdW": 0.66, "RPBE": 0.71, "range": "0.48 eV, 60% of their mean size (0.48 eV without RPBE)", "signs": "agree"}, "rates": {"about": "By transition-state theory, at kT/h over the highest in free energy of the top and the two sides, with no tunnelling, diffusion or count of equivalent paths. Where two fragments meet, a constant is per site, and is to be multiplied by both coverages. The adsorbate's atoms vibrate harmonically on a rigid slab, with imaginary modes and those under 50 cm⁻¹ raised to that, which understates the entropy of what is loosely bound.", "°C": [200, 300, 400], "forward": {"rev-vdW-DF2_zero_point_change_to_the_top_eV": -0.08, "rev-vdW-DF2_prefactor_over_the_top_at_300_°C_per_s": "1.6e+12", "log10_rate_constant_per_s": {"rev-vdW-DF2": [-3.2, -0.5, 1.4], "r²SCAN+rVV10": [-6.6, -3.3, -1.0], "optB88-vdW": [-3.0, -0.3, 1.6], "RPBE": [-5.6, -2.5, -0.3], "range": [3.6, 3.0, 2.6], "range_without_RPBE": [3.6, 3.0, 2.6]}}, "backward": {"rev-vdW-DF2_zero_point_change_to_the_top_eV": -0.03, "rev-vdW-DF2_prefactor_over_the_top_at_300_°C_per_s": "5.0e+11", "log10_rate_constant_per_s": {"rev-vdW-DF2": [3.2, 4.7, 5.8], "r²SCAN+rVV10": [4.6, 5.8, 6.7], "optB88-vdW": [3.1, 4.6, 5.6], "RPBE": [0.9, 2.8, 4.1], "range": [3.7, 3.0, 2.6], "range_without_RPBE": [1.5, 1.2, 1.1]}}}, "in_rev-vdW-DF2": {"apart": {"Al(C2H5)(acac)*": "Al to 3 Al and 1 Ru; C to 1 Al; O to 1 Al (×2)", "Al(acac)*": "Al to 2 Al; O to 1 Al (×2); C to 1 Al", "C2H5*": "C to 1 Al"}, "along_the_path": {"before": {"eV_against_the_top_on_the_structures_mesh": -1.19, "parting_Al1–C2_Å": 1.97, "bonded": "C to 1 Al (×2); O to 1 Al (×2)"}, "top": {"eV_against_the_top_on_the_structures_mesh": 0.0, "parting_Al1–C2_Å": 2.41, "bonded": "C to 1 Al (×3); O to 1 Al (×2)"}, "after": {"eV_against_the_top_on_the_structures_mesh": -0.57, "parting_Al1–C2_Å": 3.66, "bonded": "C to 1 Al (×3); O to 1 Al (×2)"}}, "at_the_top": {"bonds_to_the_slab_Å": {"C2–Al(s)": [2.34], "C13–Al(s)": [2.18], "O14–Al(s)": [1.86], "C17–Al(s)": [2.12], "O22–Al(s)": [1.87]}, "own_bonds_Å": {"Al1–C2": 2.41, "C2–C5": 1.52, "Al1–C13": 2.51, "C9–C13": 1.51, "Al1–O14": 1.86, "Al1–C15": 2.11, "C13–C15": 1.5, "Al1–C17": 2.49, "C15–C17": 1.51, "C17–C18": 1.52, "Al1–O22": 1.83, "C17–O22": 1.52}, "bader_charge_e": -2.53, "bader_charges_e": {"Al1": 1.83, "C2": -0.73, "C5": 0.04, "C9": 0.02, "C13": -0.15, "O14": -1.41, "C15": -0.44, "C17": -0.17, "C18": 0.02, "O22": -1.41}, "work_function_eV": {"clean": 3.39, "with_it": 3.52}, "largest_move_of_a_slab_atom_Å": 0.27, "wavenumbers_cm-1": "430i 54 104 113 122 129 156 183 192 197 210 243 252 253 257 294 308 323 353 409 458 527 545 557 571 642 676 699 763 807 810 850 875 942 984 1008 1012 1032 1042 1090 1116 1127 1152 1283 1339 1340 1357 1378 1408 1412 1423 1426 1427 1453 2866 2869 2876 2907 2927 2947 2956 2965 2987 2988 3023 3084", "structure_Å": "Al1 0.00 0.00 2.92; C2 -2.08 -1.10 2.43; H3 -2.47 -0.11 2.65; H4 -1.27 -1.21 1.69; C5 -2.45 -2.29 3.30; H6 -2.08 -3.23 2.86; H7 -2.05 -2.23 4.33; H8 -3.54 -2.40 3.38; C9 3.40 -0.31 3.10; H10 3.88 -1.18 2.63; H11 4.18 0.42 3.36; H12 2.92 -0.66 4.04; C13 2.37 0.32 2.18; O14 1.34 -0.78 1.90; C15 1.58 1.40 2.86; H16 2.16 1.94 3.62; C17 0.60 2.28 2.12; C18 0.06 3.37 3.02; H19 -0.76 3.92 2.52; H20 0.85 4.10 3.27; H21 -0.35 2.95 3.96; O22 -0.58 1.36 1.84; Al(s) -2.96 -1.20 0.26; Al(s) 3.19 0.84 0.23; Al(s) 1.21 -1.19 0.09; Al(s) 1.16 2.94 0.18; Al(s) -0.89 0.99 0.04"}}, "notes": ["Whatever has over nine atoms other than H is in a wider cell than the rest. Each energy is taken against its own cell's clean slab."], "run_times": ["a search for a fragment's poses with the learned potential PET-MAD (148 atoms): 1,255 s on 16 vCPUs (Intel Xeon).", "a search for a step's saddles with the learned potential PET-MAD (148 atoms): 3,439 s on 16 vCPUs (AMD EPYC).", "rev-vdW-DF2 search for a saddle and its ends in our DFT code, with the learned potential PET-MAD choosing the steps, 2 runs (148 atoms): 1,460 to 6,511 s each on 16 vCPUs (AMD EPYC).", "rev-vdW-DF2 relaxation of a slab in our DFT code (126 atoms): 84 s on 16 vCPUs (AMD EPYC).", "rev-vdW-DF2 single point on a slab in our DFT code, with a search for lower electronic states, 3 runs (126 to 148 atoms): 52 to 791 s each on 16 vCPUs (AMD EPYC, Intel Xeon).", "r²SCAN+rVV10 single point on a slab in our DFT code, with a search for lower electronic states, 2 runs (126 to 148 atoms): 325 to 775 s each on 16 vCPUs (AMD EPYC, Intel Xeon).", "optB88-vdW single point on a slab in our DFT code, with a search for lower electronic states, 2 runs (126 to 148 atoms): 91 to 257 s each on 16 vCPUs (AMD EPYC, Intel Xeon).", "RPBE single point on a slab in our DFT code, with a search for lower electronic states, 2 runs (126 to 148 atoms): 63 to 64 s each on 16 vCPUs (AMD EPYC).", "searches for saddles and their ends with a learned potential, and not DFT (148 atoms): 27 s on one shared H100.", "rev-vdW-DF2 relaxation of a held top in our DFT code, with the learned potential PET-MAD choosing the steps (148 atoms): 276 s on 16 vCPUs (AMD EPYC).", "rev-vdW-DF2 force constants of an adsorbate by finite differences in our DFT code, 4 runs (148 atoms): 721 to 3,027 s each on 16 vCPUs (AMD EPYC, Intel Xeon)."]}